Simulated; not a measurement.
{"property": "core-level binding energies and their shifts (XPS)", "surface": "dried amorphous SiO₂, with strained, exposed Si and 1.4 free OH per nm²", "species": "SiH2(NEt2)2 (bis(diethylamino)silane), adsorbed whole. 1 of its N is bonded to 1 Si of the surface.", "structure_from": "r²SCAN+rVV10 in our DFT code relaxed it, after a search with a learned potential. It's the lowest structure found in which the adsorbate stays whole, but the search also met a lower product of a reaction.", "series": ["Core levels after adsorption of the disubstituted silanes, SiH2X2, on dried amorphous SiO₂, with strained, exposed Si and 1.4 free OH per nm², changing the group X", "Core levels after adsorption of SiH2(NEt2)2 on amorphous SiO₂, changing how the surface is ended"], "slab": "The slab was cut from a glass that the learned potential PET-MAD-S 1.6 quenched from the melt, and that r²SCAN+rVV10 relaxed to zero stress. Its lower part is held, and the cut bonds there are capped with H or OH. That potential chose which silanols to condense, and annealed the top, and r²SCAN+rVV10 then chose among several forms. Here its cell has 58 O, 30 Si, 30 H, 8 C and 2 N in all, on 1.45 nm², which makes 0.69 of the added species per nm². This is one patch of 1.5 nm² of one glass, whose sites differ from each other and from other patches'. It has strained small rings, and hollows about 5 Å deep. Its two silanols are a vicinal pair, with no hydrogen bond. One top Si is strongly flattened, and may be unusually reactive. The clean face is metastable, as a rearranged form of a slab of 95 atoms lies about 2.4 eV lower in r²SCAN+rVV10.", "definition": "A binding energy is the energy that takes one electron out of that atom's core shell, with the other electrons relaxed and the nuclei held, as in the main line of an X-ray photoelectron spectrum (XPS). It counts from the clean face's vacuum level, with the substrate's own lines held where they are on the clean face, as spectra are aligned in practice. A measured spectrum counts from the sample's Fermi level, and so lies several eV lower, so it's the distances between the lines here, the substrate's included, that compare with one. A shift is this line less the other, so that a positive one is a higher binding energy. Its initial-state part is the change in the depth of the shell's Kohn–Sham level without a hole, and its final-state part is the rest, which is negative where the hole is better screened. Satellites, multiplets and vibrations are left out.", "method": "Plane-wave PAW DFT in VASP 6.6.1, in r²SCAN, HSE06 and PBEsol, all on that one structure, with a cutoff of 450 eV, real-space projectors, Gaussian smearing of 0.05 eV, the Γ point, and the Coulomb kernel cut off across the vacuum. The PAW files are O, Si_GW, H, C and N_GW. Each energy is the difference of two self-consistent total energies, with and without the hole (ΔSCF). The hole is spherical and has no spin, and the rest of the core is frozen. The runs have no spin. The electron leaves the slab. Our own classical correction turns the thin slab, with a hole in every cell, into a thick solid with one hole. It treats the hole as a charge in a layered dielectric (after Komsa and Pasquarello, Phys. Rev. Lett. 110, 095505, 2013), whose permittivity is the slab's own answer to a field in r²SCAN. With a hole the bands' fillings are held, with few or no empty bands, so VASP's warnings of too few bands and of their order are expected. The energy is minimised until a step gains under 3 meV, or for at most 16 steps (twice, if those still gain over 30), in PBEsol from the ground state's orbitals, and then in each other functional from the last one's. That aims at the state which grows out of the ground state, though where the hole pulls an empty level down, electrons can drift into it. Charges are Bader's, from critic2, and count the hole's own. They're only a rough guide to a shift, since a hole makes its atom's basin swell, and the border between two atoms of one element moves easily. So a species' gain of Bader electrons overstates what the hole draws from the slab, most of all where its atom is bonded to the surface. A bond here is a distance within about 0.4 Å of the sum of two covalent radii.", "scale": "The calculation gives only differences, so each functional is made to match one measured line of each element, which no shift depends on: Si 2p3/2 at 107.1 eV in SiH4 gas (our estimate from the 107.3 eV that Ozaki et al., 2016 give for Si 2p, which we take for the doublet's centre); N 1s at 405.52 eV in NH3 gas (as given by Jana and Herbert, 2023); C 1s at 290.84 eV in CH4 gas (as given by Wang and Chong, 2025); O 1s at 539.9 eV in H2O gas (as given by Ozaki et al., 2016).", "known_errors": "Our lab check was on OH, water and small molecules on oxides, half of them on TiO₂. r²SCAN missed 14 measured shifts between two lines of one element in one sample by 0.30 eV on average, or 11% of their mean size (HSE06 by 0.31 eV and PBEsol by 0.29 eV), and by 1.1 at most, and had the right sign in 14 of the 14 of 0.2 eV or more. It missed 4 distances between lines of unlike elements by 0.34 eV on average, or 0.16% (HSE06 by 0.26 eV and PBEsol by 0.53 eV), and by 0.5 at most. That met our own marks. It had no case like this one, with such a species on this sort of substrate, so these values' errors may be larger. On the molecules by which we chose the PAW files, r²SCAN's shifts differed on average from those of all-electron PySCF, whose whole core relaxes, by 0.18 eV for Si (7%; 6 molecules; 0.11 eV in the final-state part alone), 0.04 eV for N (1%; 8 molecules; 0.02 eV in the final-state part alone), 0.05 eV for C (1%; 10 molecules; 0.03 eV in the final-state part alone) and 0.03 eV for O (2%; 8 molecules; 0.05 eV in the final-state part alone). In tests on a few insulators and semiconductors, a line moved by 0.03 eV on average and 0.16 at most with the holes twice as far apart, at the same coverage (21 holes, in PBEsol); by 0.03 eV on average and 0.10 at most with a thicker slab (9 holes, in PBEsol); by 0.01 eV on average and 0.08 at most with a finer k-mesh (15 holes, in PBEsol); by 0.03 eV on average and 0.13 at most with a cutoff of 600 eV and exact projectors (9 holes, in r²SCAN). Between our thin slabs of one compound, the distance of the substrate's own lines from each other varies by up to about 0.4 eV (0.7 in SrTiO₃). No shift of a surface species from a free molecule was checked against measurements, and such a one also has the error of the face's vacuum level. The lines are for this coverage, and include the field of the species in the other cells. In three PBEsol tests outside metals, a quarter of the coverage moved a line by 0.14 to 0.37 eV, or 14 to 27% of the species' change to the vacuum level. A line also depends on its structure: bonds 0.02 Å shorter moved one molecule's Hf 4f by 0.22 eV.", "substrate": {"about": "Its own lines are of a hole on one atom near the clean slab's middle, which is only 5 Å under its outermost atoms, moved by their initial-state shifts to the mean of that element's atoms there.", "binding_energy_eV": {"Si 2p3/2": {"r²SCAN": 108.81, "HSE06": 108.85, "PBEsol": 108.57}, "O 1s": {"r²SCAN": 538.17, "HSE06": 538.16, "PBEsol": 538.18}}, "standard_deviation_of_those_atoms'_levels_in_r²SCAN_eV": {"Si": 0.18, "O": 0.16}, "electronic_permittivity_in_the_slab's_middle_in_r²SCAN": 2.3, "change_of_the_vacuum_level_from_the_clean_face's_in_r²SCAN_eV": -1.26}, "lines": [{"line": "Si 2p3/2", "atom": "Si1", "which_is": "Si in SiH2(NEt2)2, bonded to 2 H and 2 N", "atoms_like_it_with_itself": 1, "bond_lengths_ang": {"H": [1.47, 1.48], "N": [1.7, 1.86]}, "height_over_the_clean_face's_outermost_heavy_atom_ang": 0.1, "binding_energy_eV": {"r²SCAN": 107.48, "HSE06": 107.56, "PBEsol": 107.36}, "shifts": [{"from": "the substrate's own line", "eV": {"r²SCAN": -1.33, "HSE06": -1.29, "PBEsol": -1.21}, "initial-state_part_in_r²SCAN_eV": -0.76, "final-state_part_in_r²SCAN_eV": -0.57}, {"from": "free SiH2(NEt2)2's Si bonded to 2 H and 2 N", "eV": {"r²SCAN": 1.36, "HSE06": 1.4, "PBEsol": 1.3}, "initial-state_part_in_r²SCAN_eV": 2.18, "final-state_part_in_r²SCAN_eV": -0.82}], "in_r²SCAN": {"bader_charge_without_and_with_the_hole_e": [2.83, 2.36], "species'_gain_of_bader_electrons_with_the_hole": 0.12, "correction_for_the_hole's_images_already_included_eV": 2.38}}, {"line": "N 1s", "atom": "N2", "which_is": "N in SiH2(NEt2)2, bonded to 2 C and Si, and to Si of the surface", "atoms_like_it_with_itself": 1, "bond_lengths_ang": {"C": [1.52, 1.52], "Si": [1.86], "surface Si": [1.94]}, "height_over_the_clean_face's_outermost_heavy_atom_ang": 0.3, "binding_energy_eV": {"r²SCAN": 405.86, "HSE06": 405.97, "PBEsol": 405.93}, "shifts": [{"from": "free SiH2(NEt2)2's N bonded to 2 C and Si", "eV": {"r²SCAN": 2.31, "HSE06": 2.39, "PBEsol": 2.21}, "initial-state_part_in_r²SCAN_eV": 3.32, "final-state_part_in_r²SCAN_eV": -1.01}], "in_r²SCAN": {"bader_charge_without_and_with_the_hole_e": [-1.57, -1.37], "species'_gain_of_bader_electrons_with_the_hole": 0.15, "correction_for_the_hole's_images_already_included_eV": 2.38}}, {"line": "C 1s", "atom": "C3", "which_is": "C in SiH2(NEt2)2, bonded to 2 H, N and C", "atoms_like_it_with_itself": 4, "bond_lengths_ang": {"H": [1.09, 1.1], "N": [1.47], "C": [1.52]}, "height_over_the_clean_face's_outermost_heavy_atom_ang": 2.3, "binding_energy_eV": {"r²SCAN": 292.09, "HSE06": 292.13, "PBEsol": 292.05}, "shifts": [{"from": "free SiH2(NEt2)2's C bonded to 2 H, N and C", "eV": {"r²SCAN": 0.93, "HSE06": 0.93, "PBEsol": 0.86}, "initial-state_part_in_r²SCAN_eV": 1.52, "final-state_part_in_r²SCAN_eV": -0.59}], "in_r²SCAN": {"bader_charge_without_and_with_the_hole_e": [0.4, -0.75], "species'_gain_of_bader_electrons_with_the_hole": 0.07, "range_of_the_like_atoms'_initial-state_shifts_from_this_one_eV": [-0.18, 0.24], "correction_for_the_hole's_images_already_included_eV": 2.56}}, {"line": "N 1s", "atom": "N4", "which_is": "N in SiH2(NEt2)2, bonded to 2 C and Si", "atoms_like_it_with_itself": 1, "bond_lengths_ang": {"C": [1.47, 1.47], "Si": [1.7]}, "height_over_the_clean_face's_outermost_heavy_atom_ang": 1.4, "binding_energy_eV": {"r²SCAN": 404.65, "HSE06": 404.68, "PBEsol": 404.76}, "shifts": [{"from": "free SiH2(NEt2)2's N bonded to 2 C and Si", "eV": {"r²SCAN": 1.13, "HSE06": 1.12, "PBEsol": 1.06}, "initial-state_part_in_r²SCAN_eV": 1.77, "final-state_part_in_r²SCAN_eV": -0.64}], "in_r²SCAN": {"bader_charge_without_and_with_the_hole_e": [-1.56, -1.35], "species'_gain_of_bader_electrons_with_the_hole": 0.08, "correction_for_the_hole's_images_already_included_eV": 2.47}}, {"line": "C 1s", "atom": "C5", "which_is": "C in SiH2(NEt2)2, bonded to 3 H and C", "atoms_like_it_with_itself": 2, "bond_lengths_ang": {"H": [1.09, 1.09, 1.09], "C": [1.52]}, "height_over_the_clean_face's_outermost_heavy_atom_ang": 1.1, "binding_energy_eV": {"r²SCAN": 290.69, "HSE06": 290.71, "PBEsol": 290.65}, "shifts": [{"from": "free SiH2(NEt2)2's C bonded to 3 H and C", "eV": {"r²SCAN": 0.49, "HSE06": 0.5, "PBEsol": 0.43}, "initial-state_part_in_r²SCAN_eV": 1.07, "final-state_part_in_r²SCAN_eV": -0.58}], "in_r²SCAN": {"bader_charge_without_and_with_the_hole_e": [-0.07, -1.11], "species'_gain_of_bader_electrons_with_the_hole": 0.05, "correction_for_the_hole's_images_already_included_eV": 2.44}}, {"line": "C 1s", "atom": "C6", "which_is": "C in SiH2(NEt2)2, bonded to 3 H and C", "atoms_like_it_with_itself": 2, "bond_lengths_ang": {"H": [1.09, 1.09, 1.09], "C": [1.52]}, "height_over_the_clean_face's_outermost_heavy_atom_ang": 3.8, "binding_energy_eV": {"r²SCAN": 291.27, "HSE06": 291.29, "PBEsol": 291.24}, "shifts": [{"from": "free SiH2(NEt2)2's C bonded to 3 H and C", "eV": {"r²SCAN": 1.06, "HSE06": 1.07, "PBEsol": 1.01}, "initial-state_part_in_r²SCAN_eV": 1.51, "final-state_part_in_r²SCAN_eV": -0.45}], "in_r²SCAN": {"bader_charge_without_and_with_the_hole_e": [-0.01, -1.11], "species'_gain_of_bader_electrons_with_the_hole": 0.06, "range_of_the_like_atoms'_initial-state_shifts_from_this_one_eV": [0.0, 0.16], "correction_for_the_hole's_images_already_included_eV": 2.68}}, {"line": "Si 2p3/2", "atom": "Si7", "which_is": "surface Si bonded to 4 O, and to N of the species", "atoms_like_it_with_itself": 1, "bond_lengths_ang": {"O": [1.72, 1.72, 1.73, 1.74], "species N": [1.94]}, "height_over_the_clean_face's_outermost_heavy_atom_ang": -1.5, "binding_energy_eV": {"r²SCAN": 109.02, "HSE06": 109.1, "PBEsol": 108.75}, "shifts": [{"from": "the substrate's own line", "eV": {"r²SCAN": 0.21, "HSE06": 0.25, "PBEsol": 0.18}, "initial-state_part_in_r²SCAN_eV": 0.68, "final-state_part_in_r²SCAN_eV": -0.47}], "in_r²SCAN": {"bader_charge_without_and_with_the_hole_e": [3.2, 3.21], "correction_for_the_hole's_images_already_included_eV": 2.26}}], "agreement_of_the_functionals": {"shifts_whose_sign_they_agree_on": 8, "shifts_whose_sign_they_disagree_on": 0, "their_mean_span": "0.09 eV, or 8% of the shifts' mean size"}, "clean_face's_top_atoms'_binding_energies_in_r²SCAN_eV": ["Si bonded to 4 O, 1.1 Å deep: 109.34"], "structure": {"about": "In Å, with z along the outward normal. The atoms with lines are numbered, and the rest of the species and the slab's nearest atoms follow.", "cell_ang": [[12.048, 0.0, 0.0], [-0.184, 12.041, 0.0], [0.0, 0.0, 25.0]], "atoms": ["Si1 0.00 0.00 0.00", "N2 -1.53 -1.04 0.18", "C3 1.02 1.22 2.26", "N4 1.03 0.07 1.35", "C5 3.50 -0.04 0.97", "C6 1.36 0.87 3.70", "Si7 -2.37 -0.93 -1.57", "H -0.57 1.34 -0.23", "H 0.73 -0.66 -1.08", "C 2.23 -0.77 1.37", "H 0.71 0.08 4.09", "H 2.39 0.53 3.80", "H 1.23 1.75 4.33", "H 0.02 1.67 2.22", "H 1.72 1.99 1.91", "H 2.35 -1.22 2.36", "H 2.07 -1.61 0.68", "H 3.41 0.37 -0.04", "H 4.35 -0.71 0.97", "H 3.72 0.79 1.64", "C -2.05 -0.76 2.69", "C -2.45 -0.47 1.25", "C -1.07 -2.43 0.57", "C -2.17 -3.47 0.64", "H -1.03 -0.45 2.90", "H -2.16 -1.80 2.96", "H -2.72 -0.18 3.33", "H -3.45 -0.87 1.05", "H -2.50 0.60 1.08", "H -0.33 -2.74 -0.16", "H -0.56 -2.33 1.53", "H -2.96 -3.19 1.34", "H -2.62 -3.64 -0.33", "H -1.73 -4.41 0.98", "O -1.34 0.07 -2.52", "O -3.12 0.56 -1.13", "O -1.46 -2.29 -2.12", "O -3.91 -1.75 -1.42", "H 0.05 3.01 -0.07", "O 0.76 -1.57 -3.54", "O -6.76 -2.30 -1.06", "O 0.38 3.91 -0.07", "O -3.72 -0.44 -3.97", "O 0.70 -3.92 -2.50", "Si -0.27 -2.75 -3.11", "O 0.47 -5.63 -0.63", "O 2.89 -3.89 -1.08", "O -5.64 0.19 -1.10", "Si -4.47 1.36 -1.41", "Si -1.31 0.80 -3.94", "Si -5.50 -1.37 -1.65", "Si 2.29 -1.12 -3.80", "O 3.26 -1.80 -2.69", "Si 1.63 -4.87 -1.58", "O 2.36 0.52 -3.70", "O -4.38 5.48 -0.41", "O -3.54 -3.06 -3.89", "O -4.18 2.86 -0.77"]}, "run_times": ["the ground state of a slab in VASP, in PBEsol and then r²SCAN and then HSE06, with its answer to a field (128 atoms): 831 s on 16 vCPUs (Intel Xeon).", "a core hole of a slab in VASP, in PBEsol and then r²SCAN and then HSE06, 7 runs (128 atoms): 606 to 934 s each on 16 vCPUs (AMD EPYC, Intel Xeon)."]}